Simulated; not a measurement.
{"reaction": "Zn(NEtMe)2 + HF → ZnF(NEtMe) + HNEtMe", "what": "Exchange of NEtMe in bis(ethylmethylamido)zinc with HF, in the gas", "ligands": {"NEtMe": "ethylmethylamido"}, "about": "Each species is calculated as one uncharged molecule in vacuum, in its lowest form found, whatever its form in a real solid, liquid or vapour. Molecules are chosen to fill series, and some have never been made.", "series": ["Exchange of X in ZnX2 with HF, in the gas", "Exchange of NEtMe in Zn(NEtMe)2 with a co-reactant, in the gas"], "method": {"program": "The DFT code, in Gaussian basis sets, with all electrons and scalar relativity (X2C).", "structures": "Shapes, conformers and spins were searched with the learned potential OrbMol-v2. The lowest few of each spin were then relaxed in PBE0-D3(BJ), which also gave the harmonic vibrations. That used x2c-TZVPPall on C and H, and the energies' basis on other atoms.", "energies": "Single points on those structures, each with a search for lower electronic states, in x2c-TZVPPall (quadruple zeta from K on) with added diffuse functions, and with no counterpoise correction. Open shells are unrestricted, and so is a singlet where that lowers it. Each species has the spin that is lowest in ωB97M-V, which is the main method. ωB97M(2) is a double hybrid.", "CCSD(T)": "On restricted Hartree–Fock orbitals, in x2c-TZVPPall, plus MP2's change on going to x2c-QZVPPall with added diffuse functions. Hf to Hg instead have cc-pwCVTZ-PP and cc-pwCVQZ-PP, with core potentials. The valence is correlated, with any shells just under it, and the rest is frozen. It isn't extrapolated to a complete basis.", "thermal_terms": "An ideal gas at 1 bar, of rigid rotors with PBE0-D3(BJ)'s unscaled harmonic vibrations. The entropy of modes under about 100 cm⁻¹ is damped by Grimme's formula. Only one conformer counts, so entropies and free energies of floppy molecules are rough. All the methods share these terms, and the spin–orbit shift.", "charges_and_bond_orders": "Intrinsic charges and spin populations come from the DFT code's own form of intrinsic atomic orbitals, and bond orders are Wiberg–Mayer indices in similar orbitals.", "spin_orbit_coupling": "Only degenerate radicals' first-order lowering is counted, from their PBE0 orbitals, or for a free atom from the DFT code's built-in PBE atom."}, "check_against_measurements": "This reaction counts as unchecked, as the check had too few cases like it. On 30 measured exchange enthalpies (nearly all the mean, per ligand, of replacing all of a centre's halides, methyls or hydrides with HF or water), ωB97M-V is off by a mean of 5 kJ/mol (11%), and passes the marks that were set beforehand.", "check_of_the_search": "Of 139 random reactions that were searched again, with 2.5 times the effort and other random starts, 0 of 263 species and 2 of 32 saddles came out over 4 kJ/mol lower. The largest fall in a barrier was 41 kJ/mol (13%). The reaction enthalpies moved by a mean of 0.1 kJ/mol (0.04%). That leaves out 1 whose repeat hadn't ended.", "products_less_reactants": {"enthalpy_at_298_K_kJ_per_mol": {"ωB97M-V": -55.7, "PBE0-D3(BJ)": -52.2, "r²SCAN-D4": -54.9, "ωB97M(2)": -50.9, "CCSD(T)": -40.5}, "agreement": "The 5 values agree on its sign. They span 15 kJ/mol, or 27% of ωB97M-V's.", "its_parts_kJ_per_mol": {"ωB97M-V electronic energy": -61.4, "spin–orbit shift": 0.0, "PBE0-D3(BJ) zero-point energy": 10.5, "heating to 298 K": -4.9}, "PBE0-D3(BJ)_entropy_at_298_K_J_per_mol_K": 38, "ωB97M-V_Gibbs_energy_at_1_bar_kJ_per_mol": {"298 K": -67, "500 K": -77, "700 K": -86}, "D3(BJ)_dispersion's_part_of_PBE0's_value_kJ_per_mol": 8.9}, "barrier": {"path": "One step, in the reactant's spin, in which one molecule of the co-reactant binds to the centre, and passes a hydrogen to the leaving ligand's donor atom. No other mechanism was searched, and one may be faster. Any complex of the two reactants isn't calculated here. Where a Lewis acid meets a base such as NH3 or H2O, the barrier from their complex can be higher by 100 kJ/mol or more.", "no_result": "In 32 tries the learned potential OrbMol-v2 found no saddle point that joins these reactants and products. That doesn't show that there is none."}, "species": [{"species": "Zn(NEtMe)2", "name": "bis(ethylmethylamido)zinc", "formula": "C6H16N2Zn", "spin": "singlet", "starts_relaxed": {"by the learned potential": 32, "by DFT, until clearly higher": 3}, "in_PBE0-D3(BJ)": {"bonds_to_the_centre": [{"ligand": "NEtMe", "count": 2, "distances_Å": {"Zn–N": 1.795}, "bond_order": 0.53, "relaxed_force_constant_N_per_m": 357, "ligand's_intrinsic_charge_e": -0.67}], "angles_degrees": {"N–Zn–N": [179]}, "centre's_charge_e": {"intrinsic": 1.34, "Bader": 1.06}, "dipole_moment_D": 0.23, "highest_filled_level_eV": -5.64, "orbital_gap_eV": 5.38, "zero_point_energy_kJ_per_mol": 575.3, "entropy_at_298_K_J_per_mol_K": 479, "strongest_harmonic_infrared_bands_[cm⁻¹,km/mol]": [[1219, 136], [1284, 142], [2937, 202], [2951, 496], [3095, 112]], "atoms_Å": "Zn 0.000 0.000 0.000; C -2.312 0.537 1.847; C -1.279 1.637 1.951; N -0.166 1.435 1.065; C 0.815 2.482 1.147; H -1.878 -0.435 2.101; H -2.718 0.476 0.833; H -3.146 0.714 2.528; H -0.931 1.706 2.996; H -1.763 2.605 1.736; H 0.387 3.465 0.893; H 1.241 2.573 2.159; H 1.645 2.303 0.460; C -1.052 -0.258 -2.806; C -0.294 -1.504 -2.403; N 0.202 -1.437 -1.056; C 0.914 -2.622 -0.661; H -0.411 0.627 -2.750; H -1.419 -0.334 -3.830; H -1.916 -0.097 -2.154; H -0.956 -2.379 -2.520; H 0.537 -1.664 -3.111; H 1.275 -2.543 0.367; H 0.279 -3.520 -0.716; H 1.790 -2.812 -1.301"}}, {"species": "HF", "name": "hydrogen fluoride", "formula": "HF", "smiles": "F", "spin": "singlet"}, {"species": "ZnF(NEtMe)", "name": "(ethylmethylamido)fluorozinc", "formula": "C3H8FNZn", "spin": "singlet", "starts_relaxed": {"by the learned potential": 32, "by DFT, until clearly higher": 1}, "in_PBE0-D3(BJ)": {"bonds_to_the_centre": [{"ligand": "F", "count": 1, "distances_Å": {"Zn–F": 1.733}, "bond_order": 0.36, "relaxed_force_constant_N_per_m": 402, "ligand's_intrinsic_charge_e": -0.79}, {"ligand": "NEtMe", "count": 1, "distances_Å": {"Zn–N": 1.787}, "bond_order": 0.58, "relaxed_force_constant_N_per_m": 326, "ligand's_intrinsic_charge_e": -0.63}], "angles_degrees": {"F–Zn–N": [178]}, "centre's_charge_e": {"intrinsic": 1.42, "Bader": 1.2}, "dipole_moment_D": 2.71, "highest_filled_level_eV": -6.1, "orbital_gap_eV": 5.3, "zero_point_energy_kJ_per_mol": 292.8, "entropy_at_298_K_J_per_mol_K": 383, "strongest_harmonic_infrared_bands_[cm⁻¹,km/mol]": [[708, 84], [1221, 72], [1279, 57], [2948, 76], [2966, 193]], "atoms_Å": "Zn 0.000 0.000 0.000; F -1.374 1.047 -0.139; C 2.806 0.786 -0.518; C 2.743 -0.649 -0.045; N 1.390 -1.119 0.091; C 1.293 -2.483 0.542; H 2.326 1.460 0.201; H 2.312 0.901 -1.487; H 3.838 1.122 -0.632; H 3.284 -1.288 -0.761; H 3.285 -0.740 0.910; H 1.798 -3.168 -0.154; H 0.252 -2.805 0.612; H 1.751 -2.631 1.532"}}, {"species": "HNEtMe", "name": "ethylmethylamine", "formula": "C3H9N", "smiles": "CCNC", "spin": "singlet"}], "run_times": ["search over shapes, conformers and spins, with the learned potential OrbMol-v2, 4 runs (2 to 25 atoms): 10 to 89 s each on 4 vCPUs (AMD EPYC, Intel Xeon).", "PBE0-D3(BJ) relaxations and vibrations, in the DFT code, 2 runs (14 to 25 atoms): 134 to 481 s each on 8 vCPUs (AMD EPYC).", "single points in four functionals, with PBE0's charges and bond orders, in the DFT code, 2 runs (14 to 25 atoms): 99 to 199 s each on 8 vCPUs (AMD EPYC).", "PBE0-D3(BJ) relaxations and vibrations, in the DFT code, 2 runs (2 to 13 atoms): 4 to 25 s each on 4 vCPUs (AMD EPYC).", "single points in four functionals, with PBE0's charges and bond orders, in the DFT code, 2 runs (2 to 13 atoms): 9 to 39 s each on 4 vCPUs (AMD EPYC).", "CCSD(T) in a triple-zeta basis, and MP2 in a quadruple-zeta one, in the DFT code (25 atoms): 27 s on one H200.", "CCSD(T) in a triple-zeta basis, and MP2 in a quadruple-zeta one, in the DFT code (2 atoms): 3 s on 4 vCPUs (AMD EPYC).", "CCSD(T) in a triple-zeta basis, and MP2 in a quadruple-zeta one, in the DFT code (14 atoms): 149 s on 16 vCPUs (AMD EPYC).", "CCSD(T) in a triple-zeta basis, and MP2 in a quadruple-zeta one, in the DFT code (13 atoms): 26 s on 8 vCPUs (AMD EPYC).", "search for the saddle point, with the learned potential OrbMol-v2 (27 atoms): 1,091 s on 4 vCPUs (AMD EPYC)."]}